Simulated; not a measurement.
{"formula": "MgHfZr2C", "space_group": "P4/mmm", "property": "plasma frequency and Fermi velocity", "method": {"name": "r²SCAN", "program": "The DFT code and BoltzTraP2 26.3.1", "known_error": "In our tests on 28 metals, its plasma frequencies missed the measured ones by 13% in the median and were mostly too high, most of all in the magnets Fe and FeSn, at 1.7 and 2.6 times the measured."}, "notes": ["BoltzTraP2 interpolated the bands from 200 irreducible k-points. The sums over the Fermi surface are at 300 K, without spin–orbit coupling. The plasma frequency is Drude's, unscreened. All electrons are taken to have one mean free path λ, which isn't calculated. Correlations that make electrons heavier are left out."], "values": {"plasma_frequency_eV": 3.79, "rms_fermi_velocity_1e5_m_per_s": 4.82, "resistivity_times_mean_free_path_1e-16_ohm_m2": 16.7, "lowest_plasma_frequency_eV": 3.78, "highest_plasma_frequency_eV": 3.81, "resistivity_times_mean_free_path_along_best_axis_1e-16_ohm_m2": 15.8, "resistivity_times_mean_free_path_along_worst_axis_1e-16_ohm_m2": 17.2}, "structure": {"cell": {"a": 4.599, "c": 4.518}, "sites": [["Mg", "1a", 0, 0, 0], ["Hf", "1c", 0.5, 0.5, 0], ["Zr", "2e", 0, 0.5, 0.5], ["C", "1d", 0.5, 0.5, 0.5]], "relaxed_in": "r²SCAN", "starting_structure": "a calculated one from the Alexandria database"}, "ground_state": {"method": "r²SCAN", "program": "dft", "energy_above_hull_meV_per_atom": 74, "magnetic_order": "none"}, "notes_on_the_results": {"notes": ["The plasma frequency is 3.78 eV in the ab plane and 3.81 along c, with a root mean square of 3.79. On their own k-mesh, these sums have 0.45 states per eV and atom at the Fermi level.", "The resistivity times λ is 17.2 × 10⁻¹⁶ Ω m² in the ab plane and 15.8 along c, with a harmonic mean of 16.7."]}, "run_times": {"this_property": ["r²SCAN single point with band energies, 3 runs (5 atoms, 432 k-points): from 6 s (bands at 80 k-points) to 29 s (bands at 320 k-points) on 4 vCPUs, summing to 44 s.", "BoltzTraP2, band interpolation and Boltzmann transport, 2 runs (5 atoms, 5 bands): 3 s (80 irreducible k-points) and 4 s (200 irreducible k-points) on 4 vCPUs (Intel Xeon).", "Together these used 3.4 vCPU-minutes."]}}